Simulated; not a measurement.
{"formula": "Rb4Pu3ZrS8", "space_group": "R-3m", "property": "relaxed structure and formation energy", "method": {"name": "r²SCAN+rVV10", "program": "dft", "known_error": "On compounds of Pa to Cm in our tests, with or without rVV10, it missed over 50 measured formation enthalpies by 0.07 to 0.08 eV per atom and 147 volumes by 2.2% on average."}, "notes": ["A learned potential took the relaxation's first steps, and DFT finished it. No distortion of lower symmetry was looked for, except any that an order of spins or orbitals brings, so the crystal may be unstable against one.", "The values with spin–orbit coupling rest on a further run, with no atom moved and the spins started along c. All the others leave it out. With Pa to Cm we haven't tested the coupling's effect on the formation energy against measurement, and it can differ much between functionals and between programs.", "The hull is built from a list of measured and predicted phases of these elements, in the same method. Most of those were relaxed by a learned potential and then loosely by DFT, which in a few left the potential's cell as it was.", "In our tests the cohesive energies of 22 transition metals missed by 0.4 eV per atom on average, and a compound carries its elements' errors in proportion.", "In our tests the cohesive energies of Th to Cm missed by up to 1 eV per atom.", "The density takes Pu's mass number as 244.", "The states at the Fermi level are averaged over about 0.1 eV.", "A label such as Rb1 counts that element's sites, in the structure's order.", "Our list of phases has no other structure of this formula, so none was compared.", "A partly filled 5f shell has several states in r²SCAN, and a calculation can end in one that is up to 0.1 eV per atom above the lowest, with another gap and another ranking of the magnetic orders. In our tests, r²SCAN's volumes for metals with moments on plutonium ran from 6% too small to 10% too large.", "The moments on plutonium are the spins alone, without the orbital moment, which opposes the spin and is usually as large or larger. The real moments on plutonium, and their order, may be quite different, and in many such metals they vanish. With five 5f electrons plutonium's real moment is about 1 μB at most, and with six it is zero, so a larger spin here doesn't mean a larger real moment.", "Plutonium has no stable isotope, so this crystal is radioactive.", "DFT can miss strong correlation in the 5f bands of plutonium, so the real states at the Fermi level may be quite different.", "r²SCAN+rVV10 can give a metal moments that are too large, or that the real one lacks, and can choose the wrong order."], "caution": "Some of these results are doubtful; see the notes after them.", "structure": {"cell": {"a": 8.149, "c": 22.733}, "sites": [["Rb", "3a", 0, 0, 0], ["Rb", "9e", 0.5, 0, 0], ["Pu", "9d", 0.5, 0, 0.5], ["Zr", "3b", 0, 0, 0.5], ["S", "6c", 0, 0, 0.2335], ["S", "18h", 0.1561, 0.8439, 0.5637]], "relaxed_in": "r²SCAN+rVV10", "before_relaxation": {"source": "a calculated one from the Alexandria database", "space_group": "R-3m", "cell": {"a": 8.134, "c": 22.996}, "sites": [["Rb", "3a", 0, 0, 0], ["Rb", "9e", 0.5, 0, 0], ["Pu", "9d", 0.5, 0, 0.5], ["Zr", "3b", 0, 0, 0.5], ["S", "6c", 0, 0, 0.2308], ["S", "18h", 0.1584, 0.8416, 0.5631]]}}, "values": {"formation_energy_eV_per_atom": -1.892, "energy_above_hull_meV_per_atom": 17, "cohesive_energy_eV_per_atom": 4.71, "band_gap_eV": 0.0, "states_at_fermi_level_per_eV_per_atom": 0.54, "unenhanced_sommerfeld_coefficient_mJ_per_K2_per_mol_of_atoms": 1.27, "density_g_per_cm3": 5.42, "volume_Å3_per_atom": 27.24, "magnetic_order": "ferromagnetic", "kind_of_order_is_decided_in_this_method": false, "net_moment_μB_per_formula_unit": 16.0, "formation_energy_with_spin_orbit_eV_per_atom": -1.876, "band_gap_with_spin_orbit_eV": 0.0, "states_at_fermi_level_with_spin_orbit_per_eV_per_atom": 0.77, "dimensions_of_bonding": 3, "is_polar": false, "nearest_neighbours_Å": {"Zr–S": 2.64, "Pu–S": 2.8, "Rb–S": 3.27}, "neighbours": {"Rb1": "6 S at 3.43 Å [RbS₆ octahedron, angles 78 to 102°]", "Rb2": "6 S at 3.27 Å", "Pu": "6 S (2 at 2.80 and 4 at 2.83 Å) [PuS₆ octahedron, angles 80 to 100°]", "Zr": "6 S at 2.64 Å [ZrS₆ octahedron]", "S1": "3 Pu at 2.80 Å and 3 Rb at 3.27 Å", "S2": "1 Zr at 2.64 Å, 2 Pu at 2.83 Å and 3 Rb (2 at 3.27 and 1 at 3.43 Å)"}, "lowest_mixture_of_other_formulas": [{"formula": "RbPuS2", "space_group": "R-3m", "share_of_atoms": 0.75, "formation_energy_eV_per_atom": -1.953, "structure_is_by_analogy": true}, {"formula": "Rb2ZrS3", "space_group": "C2/c", "share_of_atoms": 0.188, "formation_energy_eV_per_atom": -1.735, "structure_is_from": "Alexandria"}, {"formula": "ZrS", "space_group": "P-6m2", "share_of_atoms": 0.062, "formation_energy_eV_per_atom": -1.906, "structure_is_by_analogy": true}], "energy_above_that_mixture_meV_per_atom": 17}, "notes_on_the_results": {"notes": ["Through its 6 S, Pu shares edges with 4 Pu and 2 Zr. Through its 6 S, Zr shares edges with 6 Pu. That count leaves out Rb.", "The formation energy is relative to bcc Rb, distorted δ-Pu (not its usual form, antiferromagnetic in r²SCAN+rVV10, unlike the real metal), ω-Zr (lower in r²SCAN+rVV10 than its usual form) and orthorhombic S₈.", "The magnetic order is undecided, since the lowest states are too close to rank with confidence.", "Spin–orbit coupling's change in the states at the Fermi level is so large that it may come from a sharp peak in the density of states, and is then unreliable."]}, "run_times": {"relaxation_and_ground_state": ["The learned potential PET-OMat, first guess at the structure, which DFT may not use (16 atoms): 9 s on 4 vCPUs (AMD EPYC).", "r²SCAN+rVV10 single point (16 atoms, 25 k-points, spin-polarised): 3.2 min on 4 vCPUs (Intel Xeon).", "r²SCAN+rVV10 single point, 11 runs (spin-polarised): from 37 s (32 atoms, 49 k-points, light settings) to 11 min (64 atoms, 64 k-points, light settings) on 16 vCPUs, summing to 35 min.", "r²SCAN+rVV10 relaxation (16 atoms, 100 k-points, spin-polarised, 7 steps): 4.8 min on 16 vCPUs (Intel Xeon).", "r²SCAN+rVV10 single point with band energies, 2 runs (16 atoms, 8×8×8 k-mesh, spin-polarised): 3.4 min (bands at 3 k-points) and 4.3 min (bands at 65 k-points) on 16 vCPUs (Intel Xeon).", "r²SCAN+rVV10 single point with density of states (16 atoms, 4×4×4 k-mesh, 8×8×8 k-mesh for the density of states, spin-polarised): 99 s on 16 vCPUs (Intel Xeon).", "r²SCAN+rVV10+SOC single point with density of states (16 atoms, 4×4×4 k-mesh, 8×8×8 k-mesh for the density of states): 8.4 min on 16 vCPUs (Intel Xeon).", "Together these used 15 vCPU-hours."]}}